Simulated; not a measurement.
{"formula": "RuO2", "space_group": "P4_2/mnm", "property": "dilute substitutional solute", "of": {"solute": "Pd"}, "method": {"name": "r²SCAN supercell, relaxed in a fixed cell and corrected for its strain", "program": "dft", "known_error": "In pure non-magnetic metals, plain r²SCAN missed 22 measured heats of solution by 0.13 eV on average and up to 0.5, 32 changes of volume by 0.6 Å³ and up to 3.8, with transition metals' the worst, and 18 bindings with a vacancy by 0.07 eV and up to 0.2, and all three heats at saturation were 0.3 to 0.7 eV too high; no compound was checked; no magnet was checked in this functional."}, "notes": ["One atom of Pd took the place of one of Ru or O in an antiferromagnetic supercell of 72 atoms that repeats every 9.3 Å, and the atoms were relaxed in the fixed cell. Each of two unlike sites was calculated.", "No site between the atoms was calculated. Each relaxation kept its starting symmetry, so a lower form with less would have been missed. Zero-point motion and the entropy of vibrations are left out.", "The remaining notes are on the crystal's structure and ground state.", "Without a U, r²SCAN can turn an insulating oxide or halide with moments into a metal.", "r²SCAN can give a metal moments that are too large, or that the real one lacks, and can choose the wrong order."], "caution": "The crystal's structure or ground state is in some doubt; see the notes after the results.", "structure": {"cell": {"a": 4.497, "c": 3.111}, "sites": [["Ru", "2a", 0, 0, 0], ["O", "4f", 0.3045, 0.3045, 0]], "relaxed_in": "r²SCAN", "starting_structure": "a measured one from the Crystallography Open Database"}, "values": {"replaces": "Ru", "heat_of_solution_from_its_element_eV": 0.47, "chemical_potential_of_the_replaced_atom_for_that_heat_from_its_element_eV": -1.38, "heat_of_solution_at_saturation_eV": 0.54, "change_of_volume_Å3_per_solute_atom": 0.9, "solute_moment_μB": 0.1}, "ground_state": {"method": "r²SCAN", "program": "dft", "energy_above_hull_meV_per_atom": 0, "magnetic_order": "antiferromagnetic"}, "notes_on_the_results": {"notes": ["Its heat of solution on Ru is 0.47 eV, counted from fcc Pd (space group Fm-3m, ferromagnetic in r²SCAN, unlike the real metal; the moments lower it by about 10 meV per atom). That is for the growth of the host that favours the solute most, with a chemical potential, counted from the element at 0 K, of −1.38 eV for Ru, in equilibrium with O₂ gas at 1000 K and 1 bar. It would be 3.86 eV on O, in the growth that favours each. At saturation the heat on Ru is 0.54 eV, with chemical potentials, counted from the elements at 0 K, of −0.07 eV for Pd and −1.38 eV for Ru, in equilibrium with O₂ gas at 1000 K and 1 bar and solid PdO from the Materials Project. The higher that is, the less dissolves.", "Relaxing moves the nearest atoms: 6 O by 0.06 Å outwards on average. By the cell's stress and the host's bulk modulus, each atom of Pd would swell the crystal by 0.9 Å³, or 9% of a mean atom's volume. The Pd has a moment of 0.10 μB. A real solute's may fluctuate or be screened, which this calculation can't show, and its size and heat depend on it.", "The remaining notes are on the crystal's structure and ground state.", "The ground state leaves out spin–orbit coupling, which is strong on Ru, and can change or remove the moments, and with them the order and any gap."]}, "run_times": {"this_property": ["Choice of a supercell: 2 s on 16 vCPUs (AMD EPYC).", "r²SCAN single point, 8 runs (spin-polarised): from 39 s (6 atoms, 2,520 k-points) to 6.9 min (72 atoms, 210 k-points) on 16 vCPUs, summing to 15 min.", "r²SCAN single point (72 atoms, 210 k-points, spin-polarised): 8.1 min on 32 vCPUs (AMD EPYC).", "r²SCAN relaxation in a fixed cell, 4 runs (72 atoms, 3×3×3 k-mesh, spin-polarised): from 79 s (4 steps) to 5.5 min (11 steps) on 16 vCPUs (AMD EPYC), summing to 11 min.", "Together these used 11 vCPU-hours.", "Its runs, timed or not, include those on the perfect crystal, but not any shared ones behind its elements' energies and its competing phases."]}}